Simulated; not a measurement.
{"material": "CoAl(110) on Sr-ended SrHfO₃(010) (orthorhombic perovskite structure)", "family": "metal films on oxides and halides", "design": {"metal": "CoAl(110)", "substrate": "SrHfO3(010):Sr"}, "interface": "CoAl(110) on Sr-ended SrHfO₃(010) (orthorhombic perovskite structure)", "metal_structure": "caesium chloride", "model": "A clean film on a clean face, at 0 K. It is strained to a common cell with at least six of its atoms to a layer, and never to a smaller one or a multiple of that, even where the two lattices match, so it usually meets the face at many different sites. The work of adhesion is the work to part them, or twice the metal's surface energy if that is less. The contact angle follows from it by the Young–Dupré equation.", "method": "r²SCAN+rVV10 with PAW at 450 eV, in the DFT code. The learned potential PET-MAD searched for the face's reconstruction and the film's placing, and DFT relaxed the lowest that it found, with the ceramic's lower half held and the film's outer layers rigid. There is no dipole correction. Each material's crystal and surface energy, and an insulator's band edges, were calculated once beforehand, and aren't among this design's timed runs.", "check_against_measurements": {"summary": "The work of adhesion was compared with published wetting, mostly read at second hand (Harding 1970, Ogino 1973, Li 1992, Gladkikh 2015, and others). Nearly all is of liquid drops, whose works were divided by 0.78, the median ratio of the liquids' measured tensions to the calculated surface energies. On 46 pairs, changes were 0.73 J/m² off, against 0.84 for predicting none, but changes of substrate alone were no better than predicting none, and Fe, Co and Ni on silica came out about 1 J/m² too low. So the least change is supported only for a change of metal. A single contact angle, fitted to all pairs, does better, at 0.60. Pairs that reacted in the laboratory were left out, though some are allowed here, such as Ti on MgO. The angle was not scored, and the height and the barrier are unchecked. Three pairs that were found later, on Y₂O₃ and BaTiO₃, were missed by 0.4 to 0.6 J/m², and leave those figures nearly as they are. Only 16 of the listed crystals were compared, so the rest are unchecked, as are films of Sb, Bi and compounds.", "properties": {"work of adhesion": {"bar": "missed, with an error in a change of 0.73 J/m² where at most 0.45 was allowed, and 73% of signs right where 80% were needed", "least_change_taken_as_resolved": "0.8 J/m²"}}, "failed": {"a work of adhesion's change between two substrates": "an error in a change of 0.68 J/m², against a bar of 0.45 and 0.60 for predicting no change"}}, "warnings": ["This face's ending names its highest atoms, or an ionic crystal's highest cation, which needn't make up its whole outer plane.", "The film is perfectly ordered, and none of its elements is let gather at a face. Its contact angle is only formal."], "caution": "Some of these results are doubtful; see the notes after them.", "work_of_adhesion_J_per_m2": 0.98, "work_to_part_J_per_m2": 0.98, "work_to_part_before_sides_relax_J_per_m2": 1.68, "work_to_part_by_PET_MAD_J_per_m2": 0.64, "given_back_as_sides_relax_J_per_m2": {"film": 0.52, "ceramic": 0.18}, "contact_angle_degrees": 129, "metal_surface_energy_J_per_m2": 2.67, "ceramic_surface_energy_mean_of_both_faces_J_per_m2": 1.52, "first_layer_above_highest_ceramic_atom_angstrom": 2.68, "first_layer_to_nearest_ceramic_atom": {"Al–Sr": {"least_angstrom": 3.17, "mean_angstrom": 3.32, "film_atoms": 6, "film_atoms_near_the_least": 6, "near_means_within_angstrom": 0.35}, "Al–O": {"least_angstrom": 1.83, "mean_angstrom": 3.01, "film_atoms": 6, "film_atoms_near_the_least": 2, "near_means_within_angstrom": 0.35}, "Al–Hf": {"least_angstrom": 3.97, "mean_angstrom": 4.91, "film_atoms": 6, "film_atoms_near_the_least": 2, "near_means_within_angstrom": 0.35}, "Co–Sr": {"least_angstrom": 3.33, "mean_angstrom": 3.55, "film_atoms": 6, "film_atoms_near_the_least": 5, "near_means_within_angstrom": 0.35}, "Co–O": {"least_angstrom": 3.27, "mean_angstrom": 3.57, "film_atoms": 6, "film_atoms_near_the_least": 4, "near_means_within_angstrom": 0.35}, "Co–Hf": {"least_angstrom": 5.24, "mean_angstrom": 5.35, "film_atoms": 6, "film_atoms_near_the_least": 6, "near_means_within_angstrom": 0.35}}, "in_the_top_angstrom_of_a_cell_of_the_bare_face": "2 O and 2 Sr", "area_angstrom2": 66.5, "film_principal_strains": [0.021, -0.0328], "angle_as_laid_between_film_shortest_in_plane_bond_and_face_shortest_repeat_degrees": 36.7, "k_mesh": [5, 2, 1], "electron_barrier_with_HSE06_edges_eV": 2.71, "ceramic_HSE06_gap_on_its_mesh_eV": 5.88, "barrier_range_over_the_middle_atoms_eV": 0.87, "barrier_definition": "The bulk's HSE06 conduction edge, lined up on the electrostatic potential at the slab's middle atoms, less the slab's r²SCAN+rVV10 Fermi level. The range is the span of those atoms' line-ups. That span is between single sites of a thin, relaxed slab, and isn't the mean's error. In 173 test designs the innermost atoms alone moved the mean by at most about 0.25 eV.", "bulk_HSE06_and_r2SCAN_edges_seconds_on_16_CPUs": 79, "crystals": ["SrHfO₃ is indexed in Pnma, with a = 5.781 Å, b = 8.139 Å, c = 5.754 Å, as DFT relaxed it. It started from the Materials Project's entry mp-3378, which PET-MAD relaxed first.", "CoAl is indexed in Pm-3m, with a = 2.818 Å, as DFT relaxed it. It started from the Materials Project's entry mp-284, which PET-MAD relaxed first."], "structure_relaxed_by_PET_MAD": {"cell_angstrom": [[5.754, 0.0, 0.0], [0.0, 11.562, 0.0], [0.0, 0.0, 26.273]], "elements": ["Sr", "Sr", "Sr", "Sr", "O", "O", "O", "O", "O", "O", "O", "O", "Hf", "Hf", "Hf", "Hf", "O", "O", "O", "O", "Sr", "Sr", "Sr", "Sr", "O", "O", "O", "O", "O", "O", "O", "O", "Hf", "Hf", "Hf", "Hf", "O", "O", "O", "O", "Al", "Al", "Al", "Al", "Al", "Al", "Co", "Co", "Co", "Co", "Co", "Co", "Al", "Al", "Al", "Al", "Al", "Al", "Co", "Co", "Co", "Co", "Co", "Co", "Al", "Al", "Al", "Al", "Al", "Al", "Co", "Co", "Co", "Co", "Co", "Co", "Al", "Al", "Al", "Al", "Al", "Al", "Co", "Co", "Co", "Co", "Co", "Co"], "positions_angstrom": [[5.734, 6.064, 11.711], [5.637, -0.053, 11.75], [2.895, 8.838, 11.732], [2.957, 2.92, 11.717], [5.35, 8.639, 11.741], [5.61, 2.6, 11.952], [3.198, 11.416, 11.751], [3.151, 5.939, 11.951], [1.628, 7.418, 10.03], [1.721, 1.708, 9.964], [1.208, 10.334, 9.985], [1.258, 4.531, 10.137], [2.867, -0.017, 9.804], [2.86, 5.801, 9.826], [-0.022, 8.69, 9.788], [0.054, 2.853, 9.828], [4.512, 6.988, 9.511], [4.554, 1.254, 9.56], [4.108, 9.919, 9.438], [4.135, 4.131, 9.729], [2.909, 8.519, 7.725], [2.909, 2.738, 7.725], [5.721, 11.41, 7.725], [5.721, 5.629, 7.725], [2.471, 5.868, 7.725], [2.471, 0.087, 7.725], [0.405, 8.758, 7.725], [0.405, 2.977, 7.725], [4.238, 10.039, 6.043], [4.238, 4.258, 6.043], [4.392, 7.149, 6.042], [4.392, 1.368, 6.042], [0.056, 8.648, 5.801], [0.056, 2.867, 5.801], [2.821, 11.539, 5.801], [2.821, 5.758, 5.801], [1.328, 10.22, 5.5], [1.328, 4.439, 5.5], [1.549, 7.33, 5.503], [1.549, 1.549, 5.503], [5.841, 14.157, 13.774], [6.036, 10.034, 14.772], [6.058, 17.798, 14.84], [3.158, 13.97, 14.848], [3.134, 10.195, 14.776], [3.021, 17.628, 13.782], [4.53, 15.948, 14.842], [4.677, 12.096, 14.872], [4.489, 8.083, 14.822], [7.399, 15.813, 14.822], [7.325, 12.152, 14.848], [7.564, 8.122, 14.842], [6.005, 15.869, 16.761], [6.014, 12.058, 16.796], [6.018, 8.17, 16.754], [3.122, 15.91, 16.76], [3.133, 12.047, 16.763], [3.145, 8.158, 16.776], [4.581, 13.974, 16.838], [4.579, 10.106, 16.819], [4.574, 17.812, 16.831], [7.449, 13.969, 16.844], [7.457, 10.11, 16.825], [7.459, 17.807, 16.839], [6.017, 13.963, 18.781], [6.017, 10.109, 18.781], [6.017, 17.817, 18.781], [3.14, 13.963, 18.781], [3.14, 10.109, 18.781], [3.14, 17.817, 18.781], [4.578, 15.89, 18.781], [4.578, 12.036, 18.781], [4.578, 8.182, 18.781], [7.455, 15.89, 18.781], [7.455, 12.036, 18.781], [7.455, 8.182, 18.781], [6.017, 15.89, 20.773], [6.017, 12.036, 20.773], [6.017, 8.182, 20.773], [3.14, 15.89, 20.773], [3.14, 12.036, 20.773], [3.14, 8.182, 20.773], [4.578, 13.963, 20.773], [4.578, 10.109, 20.773], [4.578, 17.817, 20.773], [7.455, 13.963, 20.773], [7.455, 10.109, 20.773], [7.455, 17.817, 20.773]]}, "structure_relaxed_by_DFT": {"cell_angstrom": [[5.754, 0.0, 0.0], [0.0, 11.562, 0.0], [0.0, 0.0, 26.273]], "elements": ["Sr", "Sr", "Sr", "Sr", "O", "O", "O", "O", "O", "O", "O", "O", "Hf", "Hf", "Hf", "Hf", "O", "O", "O", "O", "Sr", "Sr", "Sr", "Sr", "O", "O", "O", "O", "O", "O", "O", "O", "Hf", "Hf", "Hf", "Hf", "O", "O", "O", "O", "Al", "Al", "Al", "Al", "Al", "Al", "Co", "Co", "Co", "Co", "Co", "Co", "Al", "Al", "Al", "Al", "Al", "Al", "Co", "Co", "Co", "Co", "Co", "Co", "Al", "Al", "Al", "Al", "Al", "Al", "Co", "Co", "Co", "Co", "Co", "Co", "Al", "Al", "Al", "Al", "Al", "Al", "Co", "Co", "Co", "Co", "Co", "Co"], "positions_angstrom": [[5.731, 6.074, 11.667], [5.634, -0.064, 11.716], [2.902, 8.85, 11.697], [2.96, 2.919, 11.674], [5.358, 8.666, 11.731], [5.614, 2.611, 11.958], [3.193, 11.407, 11.744], [3.158, 5.941, 11.955], [1.618, 7.413, 10.029], [1.711, 1.7, 9.96], [1.217, 10.332, 9.971], [1.272, 4.526, 10.137], [2.868, -0.014, 9.792], [2.859, 5.808, 9.81], [-0.017, 8.701, 9.776], [0.057, 2.858, 9.817], [4.502, 7.005, 9.515], [4.539, 1.272, 9.573], [4.117, 9.931, 9.437], [4.152, 4.151, 9.723], [2.909, 8.519, 7.725], [2.909, 2.738, 7.725], [5.721, 11.41, 7.725], [5.721, 5.629, 7.725], [2.471, 5.868, 7.725], [2.471, 0.087, 7.725], [0.405, 8.758, 7.725], [0.405, 2.977, 7.725], [4.238, 10.039, 6.043], [4.238, 4.258, 6.043], [4.392, 7.149, 6.042], [4.392, 1.368, 6.042], [0.056, 8.648, 5.801], [0.056, 2.867, 5.801], [2.821, 11.539, 5.801], [2.821, 5.758, 5.801], [1.328, 10.22, 5.5], [1.328, 4.439, 5.5], [1.549, 7.33, 5.503], [1.549, 1.549, 5.503], [5.842, 14.148, 13.778], [6.025, 10.016, 14.753], [6.057, 17.814, 14.814], [3.149, 13.956, 14.818], [3.123, 10.215, 14.753], [3.02, 17.632, 13.783], [4.534, 15.945, 14.831], [4.703, 12.097, 14.858], [4.456, 8.082, 14.816], [7.397, 15.821, 14.806], [7.289, 12.151, 14.833], [7.589, 8.122, 14.824], [6.005, 15.88, 16.742], [6.01, 12.047, 16.792], [6.018, 8.168, 16.73], [3.121, 15.901, 16.738], [3.132, 12.05, 16.737], [3.138, 8.169, 16.772], [4.585, 13.97, 16.805], [4.573, 10.103, 16.794], [4.566, 17.818, 16.803], [7.441, 13.964, 16.813], [7.451, 10.113, 16.802], [7.464, 17.81, 16.81], [6.013, 13.963, 18.765], [6.013, 10.109, 18.765], [6.013, 17.817, 18.765], [3.136, 13.963, 18.765], [3.136, 10.109, 18.765], [3.136, 17.817, 18.765], [4.575, 15.89, 18.765], [4.575, 12.036, 18.765], [4.575, 8.182, 18.765], [7.452, 15.89, 18.765], [7.452, 12.036, 18.765], [7.452, 8.182, 18.765], [6.013, 15.89, 20.757], [6.013, 12.036, 20.757], [6.013, 8.182, 20.757], [3.136, 15.89, 20.757], [3.136, 12.036, 20.757], [3.136, 8.182, 20.757], [4.575, 13.963, 20.757], [4.575, 10.109, 20.757], [4.575, 17.817, 20.757], [7.452, 13.963, 20.757], [7.452, 10.109, 20.757], [7.452, 17.817, 20.757]]}, "notes_on_the_results": {"warnings": ["The first layer has been pulled out of shape. For 2 of its 6 Al, the nearest atom of the film's other layers is 3.28 to 3.30 Å away, against 2.46 Å as it was laid. Parting the film just behind that layer wasn't calculated."]}, "run_times": ["search of a film's placings with PET-MAD (88 atoms): 97 s on 16 vCPUs (AMD EPYC).", "r²SCAN+rVV10 relaxation of a slab, 5 runs (40 to 88 atoms): 43 to 198 s each on 16 vCPUs (AMD EPYC).", "r²SCAN+rVV10 levels of a slab (88 atoms): 58 s on 16 vCPUs (AMD EPYC)."]}